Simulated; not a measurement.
{"molecule": "BMe2(OiPr)", "what": "How isopropoxydimethylborane ionises, takes up an electron and breaks into ions, in the gas", "formula": "C5H13BO", "ligands": {"Me": "methyl", "OiPr": "isopropoxo"}, "about": "Each species is calculated as one molecule in vacuum, in its lowest form found. Molecules are chosen to fill series, and some have never been made.", "series": ["The ions of MMe2(OiPr), in the gas", "The ions of B(OiPr)X2, in the gas", "The ions of BMe2X, in the gas", "The ions of BMeₙ(OiPr), in the gas", "The ions of BMe₃₋ₙ(OiPr)ₙ, in the gas", "Ions by the loss of Me from MMe2(OiPr), in the gas", "Ions by the loss of X from B(OiPr)X2, in the gas", "Ions by the loss of Me from BMe2X, in the gas", "Ions by the loss of OiPr from MMe2(OiPr), in the gas", "Ions by the loss of OiPr from B(OiPr)X2, in the gas", "Ions by the loss of X from BMe2X, in the gas", "Ions by the loss of OiPr from BMeₙ(OiPr), in the gas"], "method": {"program": "PySCF 2.15.1, with density fitting. Our own code converges most of its orbitals, by direct minimisation, moves the atoms, and does some of its sums in a faster order.", "structures": "Relaxed in ωB97X-D3(BJ) and def2-TZVP (def2-SVP on C and H past 12 atoms), with core potentials beyond Kr, and with diffuse s and p functions for an anion. Differences of its forces gave the harmonic vibrations. Hirshfeld's charges and spins rest on spherical, spin-restricted Hartree–Fock atoms in their ground configurations, with fractional fillings.", "search": "A neutral's shapes, conformers and spins were searched with the learned potential OrbMol-v2, and then with DFT. Each ion was relaxed in its likely spins, first in def2-SVP, from the neutral's structure, from forms that the potential proposed and, with up to 8 atoms, from stretched and bent ones. It's the lowest form that any start reached, even if its bonds changed. Other isomers weren't searched for, and may lie lower.", "energies": "Differences of single points on those structures, with all electrons and scalar relativity (X2C), in x2c-TZVPPall with diffuse s, p and d functions (on H, x2c-TZVPall with a diffuse s). Each electronic state is the lowest found in ωB97X-D3(BJ), and the other methods start from it. Open shells are unrestricted, and so is a singlet where that was found to lower it. The main method is ωB97M-V, whose VV10 term is added after convergence, and B2GP-PLYP is a double hybrid. Each species has the spin that is lowest in ωB97M-V, unless all three other functionals put another lower. PBE0, and r²SCAN more so, tend to spread a hole or an extra electron too widely, which makes such ions too stable. An anion counts only if it holds its electron, in ωB97M-V and at its own structure, since the energy of one that doesn't depends on the basis.", "CCSD(T)": "On BHandHLYP's determinant of the same state, in x2c-QZVPPall with diffuse s to f functions (on H, x2c-TZVPPall with diffuse s and p). The empty orbitals are cut to the natural ones with fillings over about 10⁻⁴, and MP2 adds the rest. The valence is correlated, with the outer core of groups 1 to 12 and the filled d shell of groups 13 and 14. It isn't extrapolated to a complete basis.", "shared_terms": "Every method's value includes the same spin–orbit shift, from two-component X2C with Boettger's screening, in a split-valence basis, with 30% exact and 70% non-collinear Slater exchange, whose spin part is scaled where a transition metal's spin would otherwise change. In tests that scaling itself lowered a state by up to 0.14 eV (2% of an ionisation energy), and which states had it isn't recorded. The shift can also miss much of a degenerate level's lowering, which matters most in small radicals of heavy metals. Adiabatic values and thresholds are for 0 K, with the same unscaled zero-point energies. Vertical ones have none. An affinity is positive where the anion lies below the neutral.", "neutrals_whose_search_was_refined_in_PBE0-D3(BJ)_in_dft": ["BMe2(OiPr)", "BMe(OiPr)", "CH3", "BMe2", "OiPr"]}, "checks_against_measurements": ["On 58 measured vertical ionisation energies of main-group molecules (all closed-shell, and mostly halides, hydrides and organics), ωB97M-V is off by a mean of 0.14 eV (1.3%), which passes the limit of 3% that was set beforehand, as do its trends. It had no case like this one, so this counts as unchecked.", "On 34 measured adiabatic ionisation energies of main-group molecules (mostly small hydrides, halides and alkyls, and none of Ga, In, Sn or Zn), ωB97M-V is off by a mean of 0.16 eV (1.6%), which passes the limit of 3% that was set beforehand, as do its trends. It had no case like this one, so this counts as unchecked.", "On 16 measured thresholds of dissociative ionisation (of halomethanes, three hydrides and three carbonyls), ωB97M-V is off by a mean of 0.25 eV (2.1%), which passes the limit of 3% that was set beforehand, as do its trends. It had no case like this one, so this counts as unchecked.", "Vertical affinities and the other thresholds have no check of their own."], "check_of_the_search": "120 of these molecules, of up to 25 atoms, were drawn at random and calculated again from other starts, with twice the search. Of 63 main-group ones, 59 kept their ionisation energies and adiabatic affinity within 0.05 eV (about 0.5% of an ionisation energy), and in 1 a value changed by over 0.2 eV or only one search found the ion. Of 57 with a transition metal, 54 kept their ionisation energies and adiabatic affinity within 0.05 eV (about 0.5% of an ionisation energy), and in none a value changed by over 0.2 eV or only one search found the ion.", "check_in_a_second_code": "Psi4 1.11 repeated ωB97M-V's single points for 56 small molecules drawn at random, from its own first guess and with no search for the electronic state. Of 99 adiabatic ionisation energies and affinities, 88 agree within 0.02 eV (about 0.2% of an ionisation energy, or 1% of an affinity), and 9 differ by over 0.1 eV. In 8 of those Psi4's total energies are the higher, as they would be if it stopped in a higher state. The median difference is 0.3 meV. ", "ionisation": {"vertical_ionisation_energy": {"eV": {"ωB97M-V": 10.16, "PBE0-D3(BJ)": 9.87, "r²SCAN-D4": 9.61, "B2GP-PLYP-D3(BJ)": 10.12, "CCSD(T)": 10.34}, "agreement": "They agree on its sign, and span 0.73 eV (7% of ωB97M-V's).", "of_which_eV": {"spin–orbit": 0.0}}, "adiabatic_ionisation_energy": {"eV": {"ωB97M-V": 9.36, "PBE0-D3(BJ)": 9.17, "r²SCAN-D4": 8.99, "B2GP-PLYP-D3(BJ)": 9.32, "CCSD(T)": 9.49}, "agreement": "They agree on its sign, and span 0.50 eV (5% of ωB97M-V's).", "of_which_eV": {"zero-point": -0.1, "spin–orbit": 0.0}}, "the_ion's_relaxation_from_the_neutral's_structure_in_ωB97M-V_eV": -0.7, "the_orbital_that_is_emptied_in_ωB97M-V": {"percent_on": {"C 2p": 47, "O 2p": 29, "H 1s": 9, "B 2p": 8}, "rms_radius_Å": 1.8, "without_that_electron_it_is_a": "doublet"}}, "attachment": {"notes": ["At the neutral's structure, BMe2(OiPr)⁻ isn't bound in these calculations, so no vertical affinity is given.", "No form of BMe2(OiPr)⁻ was found that holds its electron and lies less than 1 eV above BMe2(OiPr), in ωB97X-D3(BJ) and without zero-point energy."]}, "breaking": {"a_threshold_is": "The least energy that an electron has to bring, for two parts at rest in their lowest forms. An ion can appear later than that, since no barrier or rate of breaking is calculated, and attachment happens only at the molecule's resonances, which aren't calculated either. A negative threshold means that the step gives out energy. To break a bond into neutrals or an ion pair, an electron usually has to excite the molecule first, which can take several eV more than the energy given. Only the breaks that are listed were calculated, and another, such as one within a ligand or the loss of H2 or HX, may need less.", "breaks": [{"parts": [{"species": "BMe(OiPr)", "name": "isopropoxo(methyl)boron", "spins": {"BMe(OiPr)": "doublet", "BMe(OiPr)⁺": "singlet", "BMe(OiPr)⁻": "singlet"}, "in_ωB97M-V_eV": {"adiabatic ionisation energy": 5.29}}, {"species": "CH3", "name": "methyl radical", "spins": {"CH3": "doublet", "CH3⁺": "singlet", "CH3⁻": "singlet"}, "in_ωB97M-V_eV": {"adiabatic ionisation energy": 9.74, "adiabatic electron affinity": 0.05}}], "thresholds": [{"bond dissociation energy at 0 K": "BMe2(OiPr) → BMe(OiPr) + CH3", "eV": {"ωB97M-V": 4.43, "PBE0-D3(BJ)": 4.22, "r²SCAN-D4": 4.0, "B2GP-PLYP-D3(BJ)": 4.25, "CCSD(T)": 4.33}, "agreement": "They agree on its sign, and span 0.43 eV (10% of ωB97M-V's).", "of_which_eV": {"zero-point": -0.26, "spin–orbit": 0.0}}, {"dissociative ionisation": "e⁻ + BMe2(OiPr) → BMe(OiPr)⁺ + CH3 + 2 e⁻", "eV": {"ωB97M-V": 9.72, "PBE0-D3(BJ)": 9.73, "r²SCAN-D4": 9.57, "B2GP-PLYP-D3(BJ)": 9.62, "CCSD(T)": 9.8}, "agreement": "They agree on its sign, and span 0.23 eV (2% of ωB97M-V's).", "of_which_eV": {"zero-point": -0.24, "spin–orbit": 0.0}, "dissociation_energy_of_BMe2(OiPr)⁺_into_these_in_ωB97M-V_eV": 0.36}, {"dissociative ionisation": "e⁻ + BMe2(OiPr) → BMe(OiPr) + CH3⁺ + 2 e⁻", "eV": {"ωB97M-V": 14.16, "PBE0-D3(BJ)": 14.21, "r²SCAN-D4": 14.16, "B2GP-PLYP-D3(BJ)": 14.02, "CCSD(T)": 14.14}, "of_which_eV": {"spin–orbit": 0.0}, "dissociation_energy_of_BMe2(OiPr)⁺_into_these_in_ωB97M-V_eV": 4.8}, {"dissociative attachment": "e⁻ + BMe2(OiPr) → BMe(OiPr)⁻ + CH3", "eV": {"ωB97M-V": 4.22, "PBE0-D3(BJ)": 4.21, "r²SCAN-D4": 4.02, "B2GP-PLYP-D3(BJ)": 4.19, "CCSD(T)": 4.09}, "agreement": "They agree on its sign, and span 0.20 eV (5% of ωB97M-V's).", "of_which_eV": {"zero-point": -0.32, "spin–orbit": 0.0}}, {"dissociative attachment": "e⁻ + BMe2(OiPr) → BMe(OiPr) + CH3⁻", "eV": {"ωB97M-V": 4.37, "PBE0-D3(BJ)": 4.29, "r²SCAN-D4": 4.13, "B2GP-PLYP-D3(BJ)": 4.3, "CCSD(T)": 4.28}, "agreement": "They agree on its sign, and span 0.24 eV (5% of ωB97M-V's).", "of_which_eV": {"zero-point": -0.29, "spin–orbit": 0.0}}, {"ion pair": "e⁻ + BMe2(OiPr) → BMe(OiPr)⁺ + CH3⁻ + e⁻", "eV": {"ωB97M-V": 9.66, "PBE0-D3(BJ)": 9.8, "r²SCAN-D4": 9.7, "B2GP-PLYP-D3(BJ)": 9.66, "CCSD(T)": 9.75}, "agreement": "They agree on its sign, and span 0.14 eV (1% of ωB97M-V's).", "of_which_eV": {"zero-point": -0.27, "spin–orbit": 0.0}}]}, {"parts": [{"species": "BMe2", "name": "dimethylboron", "spins": {"BMe2": "doublet", "BMe2⁺": "singlet", "BMe2⁻": "singlet"}, "in_ωB97M-V_eV": {"adiabatic ionisation energy": 5.87, "adiabatic electron affinity": 0.06}}, {"species": "OiPr", "name": "isopropoxyl radical", "spins": {"OiPr": "doublet", "OiPr⁺": "singlet", "OiPr⁻": "singlet"}, "in_ωB97M-V_eV": {"adiabatic ionisation energy, to OiPr⁺ (rearranged)": 5.56, "adiabatic electron affinity": 1.72}, "notes": ["OiPr⁺ has 1 stretched or broken C–H bond (1.89 Å) and 1 new O–H contact at a bonding distance (0.98 Å).", "In the search's def2-SVP, the lowest form with the neutral's bonds is a triplet 4.2 eV higher, which may not be a minimum."]}], "thresholds": [{"bond dissociation energy at 0 K": "BMe2(OiPr) → BMe2 + OiPr", "eV": {"ωB97M-V": 5.93, "PBE0-D3(BJ)": 5.66, "r²SCAN-D4": 5.54, "B2GP-PLYP-D3(BJ)": 5.89, "CCSD(T)": 5.98}, "agreement": "They agree on its sign, and span 0.44 eV (7% of ωB97M-V's).", "of_which_eV": {"zero-point": -0.23, "spin–orbit": 0.0}}, {"dissociative ionisation": "e⁻ + BMe2(OiPr) → BMe2⁺ + OiPr + 2 e⁻", "eV": {"ωB97M-V": 11.8, "PBE0-D3(BJ)": 11.74, "r²SCAN-D4": 11.65, "B2GP-PLYP-D3(BJ)": 11.88, "CCSD(T)": 12.05}, "agreement": "They agree on its sign, and span 0.40 eV (3% of ωB97M-V's).", "of_which_eV": {"zero-point": -0.23, "spin–orbit": 0.0}, "dissociation_energy_of_BMe2(OiPr)⁺_into_these_in_ωB97M-V_eV": 2.44}, {"dissociative ionisation": "e⁻ + BMe2(OiPr) → BMe2 + OiPr⁺ (rearranged) + 2 e⁻", "eV": {"ωB97M-V": 11.49, "PBE0-D3(BJ)": 11.31, "r²SCAN-D4": 11.23, "B2GP-PLYP-D3(BJ)": 11.48, "CCSD(T)": 11.64}, "agreement": "They agree on its sign, and span 0.41 eV (4% of ωB97M-V's).", "of_which_eV": {"zero-point": -0.18, "spin–orbit": 0.0}, "dissociation_energy_of_BMe2(OiPr)⁺_into_these_in_ωB97M-V_eV": 2.13}, {"dissociative attachment": "e⁻ + BMe2(OiPr) → BMe2⁻ + OiPr", "eV": {"ωB97M-V": 5.88, "PBE0-D3(BJ)": 5.77, "r²SCAN-D4": 5.69, "B2GP-PLYP-D3(BJ)": 5.93, "CCSD(T)": 5.82}, "agreement": "They agree on its sign, and span 0.24 eV (4% of ωB97M-V's).", "of_which_eV": {"zero-point": -0.28, "spin–orbit": 0.0}}, {"dissociative attachment": "e⁻ + BMe2(OiPr) → BMe2 + OiPr⁻", "eV": {"ωB97M-V": 4.21, "PBE0-D3(BJ)": 4.03, "r²SCAN-D4": 3.87, "B2GP-PLYP-D3(BJ)": 4.11, "CCSD(T)": 4.15}, "agreement": "They agree on its sign, and span 0.34 eV (8% of ωB97M-V's).", "of_which_eV": {"zero-point": -0.28, "spin–orbit": 0.0}}, {"ion pair": "e⁻ + BMe2(OiPr) → BMe2⁺ + OiPr⁻ + e⁻", "eV": {"ωB97M-V": 10.08, "PBE0-D3(BJ)": 10.11, "r²SCAN-D4": 9.98, "B2GP-PLYP-D3(BJ)": 10.11, "CCSD(T)": 10.22}, "agreement": "They agree on its sign, and span 0.24 eV (2% of ωB97M-V's).", "of_which_eV": {"zero-point": -0.28, "spin–orbit": 0.0}}]}], "notes": ["In ωB97M-V the lowest dissociative ionisation here is e⁻ + BMe2(OiPr) → BMe(OiPr)⁺ + CH3 + 2 e⁻, at 9.72 eV. It's the lowest in the other methods too.", "In ωB97M-V the lowest dissociative attachment here is e⁻ + BMe2(OiPr) → BMe2 + OiPr⁻, at 4.21 eV. Another is lower in CCSD(T)."]}, "structures": [{"species": "BMe2(OiPr)", "spin": "singlet", "in_ωB97X-D3(BJ)": {"parts": [{"part": "B", "count": 1, "Hirshfeld_charge_e": 0.22}, {"part": "Me", "count": 1, "distances_Å": {"B–C": 1.578}, "Hirshfeld_charge_e": -0.08}, {"part": "Me", "count": 1, "distances_Å": {"B–C": 1.588}, "Hirshfeld_charge_e": -0.08}, {"part": "OiPr", "count": 1, "distances_Å": {"B–O": 1.363}, "Hirshfeld_charge_e": -0.06}], "angles_degrees": {"C–B–C": [121], "C–B–O": [116, 122]}, "zero_point_energy_eV": 4.837, "atoms_Å": "B 0.000 0.000 0.000; C 1.136 -0.435 1.006; H 1.084 0.162 1.933; H 0.978 -1.482 1.319; H 2.149 -0.348 0.585; C -1.524 0.040 0.442; H -1.878 1.086 0.495; H -2.192 -0.476 -0.267; H -1.678 -0.404 1.437; C 0.190 1.845 -3.101; C -0.495 0.748 -2.298; C -0.845 -0.468 -3.147; O 0.403 0.349 -1.255; H -0.467 2.201 -3.910; H 0.442 2.698 -2.454; H 1.122 1.464 -3.548; H -1.416 1.155 -1.848; H 0.069 -0.900 -3.583; H -1.527 -0.188 -3.966; H -1.336 -1.243 -2.538"}}, {"species": "BMe2(OiPr)⁺", "spin": "doublet", "⟨S²⟩_in_ωB97M-V": 0.75, "starts_relaxed": {"by the learned potential": 26, "by DFT": 3}, "in_ωB97X-D3(BJ)": {"parts": [{"part": "B", "count": 1, "Hirshfeld_charge_e": 0.32, "Hirshfeld_spin": 0.14}, {"part": "Me", "count": 1, "distances_Å": {"B–C": 1.591}, "Hirshfeld_charge_e": 0.17}, {"part": "Me", "count": 1, "distances_Å": {"B–C": 1.743}, "Hirshfeld_charge_e": 0.27, "Hirshfeld_spin": 0.45}, {"part": "OiPr", "count": 1, "distances_Å": {"B–O": 1.275}, "Hirshfeld_charge_e": 0.24, "Hirshfeld_spin": 0.2}], "angles_degrees": {"C–B–C": [108], "C–B–O": [119, 133]}, "zero_point_energy_eV": 4.742, "atoms_Å": "B 0.000 0.000 0.000; C 0.369 1.430 0.591; H 0.937 2.020 -0.142; H 0.962 1.318 1.509; H -0.605 1.902 0.807; C 1.486 -0.803 -0.432; H 1.326 -0.932 -1.514; H 1.395 -1.727 0.160; H 2.357 -0.192 -0.180; C -1.961 -2.747 0.543; C -1.629 -1.912 -0.676; C -2.799 -1.618 -1.590; O -1.103 -0.608 -0.200; H -2.320 -3.732 0.211; H -1.080 -2.903 1.183; H -2.757 -2.271 1.134; H -0.790 -2.350 -1.243; H -2.501 -0.975 -2.430; H -3.176 -2.567 -1.999; H -3.614 -1.132 -1.032"}}], "run_times": ["ωB97X-D3(BJ) relaxations of a neutral species, with its vibrations, and its single points in four functionals and with spin–orbit coupling, and its ions at that structure, its Hartree–Fock orbitals and its dipole in small fields, in PySCF, 2 runs (16 to 20 atoms): 581 to 685 s each on 8 vCPUs (AMD EPYC).", "CCSD(T) in a quadruple-zeta basis, in PySCF, 8 runs (16 to 20 atoms): 178 to 5,108 s each on 16 vCPUs (AMD EPYC, Intel Xeon).", "search over the ions' shapes, conformers and spins, with the learned potential OrbMol-v2, 5 runs (4 to 20 atoms): 24 to 130 s each on 4 vCPUs (AMD EPYC).", "ωB97X-D3(BJ) relaxations of a cation, with its vibrations, and its single points in four functionals and with spin–orbit coupling, in PySCF, 2 runs (16 to 20 atoms): 279 to 807 s each on 8 vCPUs (AMD EPYC).", "ωB97X-D3(BJ) relaxations of an anion, in PySCF (20 atoms): 152 s on 8 vCPUs (AMD EPYC).", "ωB97X-D3(BJ) relaxations of an anion, with its vibrations, and its single points in four functionals and with spin–orbit coupling, in PySCF (16 atoms): 399 s on 8 vCPUs (AMD EPYC).", "ωB97X-D3(BJ) relaxations of a neutral species, with its vibrations, and its single points in four functionals and with spin–orbit coupling, and its ions at that structure, its Hartree–Fock orbitals and its dipole in small fields, in PySCF, 3 runs (4 to 11 atoms): 35 to 657 s each on 4 vCPUs (AMD EPYC).", "CCSD(T) in a quadruple-zeta basis, in PySCF, 6 runs (4 to 9 atoms): 9 to 128 s each on 4 vCPUs (AMD EPYC, Intel Xeon).", "ωB97X-D3(BJ) relaxations of a cation, with its vibrations, and its single points in four functionals and with spin–orbit coupling, in PySCF, 3 runs (4 to 11 atoms): 17 to 291 s each on 4 vCPUs (AMD EPYC).", "ωB97X-D3(BJ) relaxations of an anion, with its vibrations, and its single points in four functionals and with spin–orbit coupling, in PySCF, 3 runs (4 to 11 atoms): 29 to 451 s each on 4 vCPUs (AMD EPYC).", "CCSD(T) in a quadruple-zeta basis, in PySCF, 3 runs (11 atoms): 56 to 615 s each on 8 vCPUs (AMD EPYC)."]}